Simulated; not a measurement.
{"formula": "Sr6Fe(CN2)2N3", "space_group": "P2_12_12", "property": "band gap", "method": {"name": "HSE06, without phonons or spin–orbit coupling", "program": "dft", "known_error": "In our tests on 44 magnetic insulators of 3d metals, HSE06 missed the measured gap, mostly an edge of absorption, by 0.7 eV on average, and was usually too wide."}, "notes": ["Whether the gap is direct is judged in the zone of the magnetic cell, which is twice as large as the crystal's primitive cell and folds its bands.", "HSE06 can open a false gap in a magnetic chalcogenide, pnictide or intermetallic compound of V, Cr, Fe, Co or Ni that is really a metal, or make a real gap far too wide: in one of our tests three times the measured one.", "The remaining notes are on the crystal's structure and ground state.", "r²SCAN can choose the wrong magnetic order, or give one to a crystal that really has none."], "caution": "The crystal's structure or ground state is in some doubt; see the notes after the results.", "values": {"band_gap_eV": 1.68, "gap_type": "direct", "least_direct_gap_eV": 1.68}, "structure": {"cell": {"a": 9.909, "b": 14.724, "c": 3.851}, "sites": [["Sr", "4c", 0.0712, 0.3903, 0.4456], ["Sr", "4c", 0.099, 0.8333, 0.9861], ["Sr", "4c", 0.244, 0.5572, 0.9458], ["Fe", "2a", 0, 0, 0.5183], ["C", "4c", 0.2266, 0.2195, 0.6795], ["N", "2b", 0, 0.5, 0.9383], ["N", "4c", 0.1333, 0.2484, 0.8591], ["N", "4c", 0.1681, 0.9448, 0.5224], ["N", "4c", 0.1712, 0.6922, 0.4712]], "relaxed_in": "r²SCAN", "starting_structure": "a measured one from the Crystallography Open Database"}, "ground_state": {"method": "r²SCAN", "program": "dft", "energy_above_hull_meV_per_atom": 0, "band_gap_eV": 1.17, "magnetic_order": "antiferromagnetic", "kind_of_order_is_decided_in_this_method": false}, "notes_on_the_results": {"notes": ["The remaining notes are on the crystal's structure and ground state.", "The magnetic order is undecided, since the states that were compared may fill their orbitals differently."]}, "run_times": {"this_property": ["HSE06 single point with band energies (64 atoms, 6 k-points, bands at 3 k-points, spin-polarised): 3.2 h on 32 vCPUs (AMD EPYC)."]}}